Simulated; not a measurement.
{"formula": "InF3", "space_group": "R-3c", "property": "the gap and the moments in a hybrid functional", "method": {"name": "a hybrid functional, starting from the crystal as relaxed in r²SCAN", "program": "dft", "settings": {"hybrid": "B3LYP"}, "run_in": "B3LYP", "as_run": ["The DFT code calculated the crystal as relaxed in r²SCAN, with no atom moved, in B3LYP, which has 20% exact exchange at every range, with parameters fitted to molecules."], "in_general": "Bands and any moments are made self-consistent in the hybrid from the ground state's magnetic order, with atoms held and without spin–orbit coupling. The less a crystal screens, the more exact exchange it needs. In our tests against 125 nonmagnetic solids' measured gaps, HSE06 was mostly nearer where PBE0 gave under 5 eV, which averaged 0.5 too wide. PBE0 was nearer above. Beyond 6.5 eV both fell short. The DFT code gives the levels and the moments, and our own scripts find the band edges among them."}, "notes": ["The DFT code calculated the crystal as relaxed in r²SCAN, with no atom moved, in B3LYP, which has 20% exact exchange at every range, with parameters fitted to molecules."], "values": {"band_gap_by_B3LYP_in_eV": 6.61}, "structure": {"cell": {"a": 5.296, "c": 14.602}, "sites": [["In", "6b", 0, 0, 0], ["F", "18e", 0.3671, 0, 0.25]], "relaxed_in": "r²SCAN", "starting_structure": "a measured one from the Crystallography Open Database"}, "notes_on_the_results": {"notes": ["Band gap (B3LYP): 6.61 eV, indirect, from the zone-boundary point k = (0, 0.5, 1) to Γ. The least direct gap is 6.63 eV, at Γ. r²SCAN's own gap is 5.13 eV, and its least direct gap is 5.18 eV. Here k is in the reciprocal axes of the conventional cell."]}, "run_times": {"this_calculation": ["B3LYP single point with band energies (8 atoms, 50 k-points, bands at 3 k-points): 9 s on 16 vCPUs (AMD EPYC)."]}}